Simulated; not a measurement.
{"formula": "TmAu2", "space_group": "I4/mmm", "property": "relaxed structure and ground state", "method": {"name": "optB86b-vdW", "program": "VASP 6.6.1", "in_general": "The crystal is relaxed with density functional theory in VASP, a plane-wave PAW code, using optB86b-vdW, a nonlocal van der Waals functional, with spin. DFT starts from a learned potential's guess (PET-MAD or PET-OMat) where that lies near the starting structure, and from the starting structure too where the guess goes far. A few collinear magnetic orders are tried wherever a moment survives, and the relaxation keeps the starting symmetry unless such an order lowers it. All this is at 0 K, for perfectly ordered crystals, without zero-point energy, spin–orbit coupling or a Hubbard U. VASP gives the energies, forces and stresses, and our own optimiser moves the atoms and the cell, with the stress corrected for the finite cutoff.", "caveats": ["Holding 4f in the core can leave false steps in formation energy against La and Lu, which keep it in the valence. We haven't measured them in optB86b-vdW. A frozen 4f shell overstates the lanthanides' contraction. In our r²SCAN tests against measured cells, insulators' volumes were typically 2% too large with Pr or Nd and 1 to 2% too small with Dy to Tm, against 0.5% too large with Y, La or Lu.", "Our PAW files hold the 4f electrons of Tm in the core, as those of a trivalent ion, so its 4f moments and levels are left out unless a method treats that shell by name."]}, "notes": ["Tm is calculated as trivalent, with its 4f electrons held in the core, so their moment and levels are left out.", "Holding 4f in the core can leave false steps in formation energy against La and Lu, which keep it in the valence. We haven't measured them in optB86b-vdW. A frozen 4f shell overstates the lanthanides' contraction. In our r²SCAN tests against measured cells, insulators' volumes were typically 2% too large with Pr or Nd and 1 to 2% too small with Dy to Tm, against 0.5% too large with Y, La or Lu."], "structure": {"cell": {"a": 3.663, "c": 8.92}, "sites": [["Tm", "2a", 0, 0, 0], ["Au", "4e", 0, 0, 0.3354]], "relaxed_in": "optB86b-vdW", "starting_structure": "a measured one from the Crystallography Open Database", "before_relaxation": {"space_group": "I4/mmm", "cell": {"a": 3.644, "c": 8.896}, "sites": [["Tm", "2a", 0, 0, 0], ["Au", "4e", 0, 0, 0.333]]}}, "values": {"volume_Å3_per_atom": 19.95, "density_g_per_cm3": 15.62, "formation_energy_eV_per_atom": -0.932, "band_gap_eV": 0.0, "magnetic_order_without_4f_moments": "none"}, "measured": ["Measured at an unlisted temperature: a = 3.644 Å and c = 8.896 Å (Atoji, The Journal of Chemical Physics, 1970; COD 1510472). The relaxed volume is 1.3% larger. In the measured cell, the relaxed fractional coordinates put every atom within 0.03 Å of its measured place."], "notes_on_the_results": {"notes": ["Relaxed TmAu₂: space group I4/mmm, 3 atoms in the primitive cell, 19.95 Å³ per atom, 15.62 g/cm³", "Neighbours: Tm has 10 Au (8 at 2.98 and 2 at 2.99 Å) and 4 Tm at 3.66 Å. Au has 5 Au (1 at 2.94 and 4 at 3.00 Å) and 5 Tm (4 at 2.98 and 1 at 2.99 Å).", "Formation energy: −0.932 eV per atom, from hcp Tm (space group P6_3/mmc) and fcc Au (space group Fm-3m).", "Magnetism: no moments. No lower state came from starting with parallel spins. Tm's 4f moment is left out, since its 4f electrons are held in the core.", "Band gap (optB86b-vdW): none, so it is a metal. The density of states at the Fermi level, averaged over about 0.1 eV, is 0.33 per eV per atom."]}, "run_times": {"this_calculation": ["VASP, optB86b-vdW single point, 3 runs (3 atoms, light settings): from 20 s (400 k-points) to 32 s (75 k-points, spin-polarised) on 16 vCPUs (AMD EPYC), summing to 79 s.", "The learned potential PET-OMat, finite-difference Hessian to precondition DFT's relaxation, 2 runs (3 atoms): 7 to 9 s each on 4 vCPUs (AMD EPYC).", "VASP, optB86b-vdW relaxation, 2 runs (3 atoms, 3 steps): 67 s (400 k-points) and 2.1 min (1,944 k-points) on 16 vCPUs (AMD EPYC).", "VASP, optB86b-vdW single point with band energies (3 atoms, 864 k-points, bands at 172 k-points): 51 s on 16 vCPUs (AMD EPYC).", "Together these used 87 vCPU-minutes."]}}